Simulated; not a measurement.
{"formula": "Y2Zn3", "space_group": "Fdd2", "property": "Bader charges", "method": {"name": "r²SCAN, with Bader's analysis of the density", "program": "our DFT code", "known_error": "In our tests on over 100 crystals, our DFT code's and VASP's mean charges of an element differed by 0.01 e in the median, and by about 0.3 e at most, in perchlorates, where our DFT code's match a calculation with all the electrons."}, "notes": ["Sites are numbered by element in the order of the structure's list, and are given only where an element's atoms differ by 0.05 e or more.", "A Bader charge is not an oxidation state: in a salt it's usually smaller, and in an alloy it also counts how the atoms share the space.", "Our own script averages the atoms' charges, and gives any maximum of the density on a bond between two like atoms of a non-metal or metalloid to those atoms.", "Electrons between the atoms, as in an electride, count as an atom's unless the density has a maximum there."], "caution": "The crystal's structure or ground state is in some doubt; see the notes after the results.", "values": {"mean_charges_e": {"Y": 1.52, "Zn": -1.01}, "charges_of_unlike_sites_e": {"Zn1": -0.87, "Zn2": -1.08}, "mean_basin_volumes_Å3": {"Y": 17.8, "Zn": 23.3}}, "structure": {"cell": {"a": 9.732, "b": 15.014, "c": 5.775}, "sites": [["Y", "16b", 0.0805, 0.199, 0], ["Zn", "8a", 0, 0, 0.2101], ["Zn", "16b", 0.0777, 0.1233, 0.5038]], "relaxed_in": "r²SCAN", "starting_structure": "a calculated one from the Alexandria database"}, "ground_state": {"method": "r²SCAN", "program": "our DFT code", "energy_above_hull_meV_per_atom": 71, "magnetic_order": "ferromagnetic", "kind_of_order_is_decided_in_this_method": false}, "notes_on_the_results": {"notes": ["The remaining notes are on the crystal's structure and ground state.", "Another structure of this formula, one from Alexandria in space group Cmcm, lies 45 meV per atom below the crystal.", "The magnetic order is undecided, since the lowest states are too close to rank with confidence. DFT often gives a metal weak moments that the real one lacks, so this one's may not be real."]}, "run_times": {"this_property": ["Our DFT code, r²SCAN single point with Bader charges (10 atoms, 448 k-points, spin-polarised): 54 s on 16 vCPUs (AMD EPYC)."]}}